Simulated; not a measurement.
{"formula": "La3Zn9Ga2", "space_group": "Immm", "property": "electric field gradients and quadrupole couplings", "method": {"name": "r²SCAN", "program": "dft", "known_error": "In our tests on 74 crystals, 83 quadrupole couplings of various elements lay typically 10% from the measured ones, and within 25% four times in five, though small ones can be far off."}, "notes": ["The gradients are for atoms at rest. Vzz is the tensor's principal value of largest size. A coupling is the size of eQVzz/h, for the isotope's tabulated quadrupole moment Q (Stone, IAEA, INDC(NDS)-0833, 2021). A site's number counts its element's sites in the structure's order."], "caution": "Some of these results are doubtful; see the notes after them.", "structure": {"cell": {"a": 4.462, "b": 9.352, "c": 13.154}, "sites": [["La", "2a", 0, 0, 0], ["La", "4i", 0, 0, 0.3052], ["Zn", "2d", 0.5, 0, 0.5], ["Zn", "8l", 0, 0.2768, 0.1428], ["Zn", "8l", 0, 0.3643, 0.3403], ["Ga", "4h", 0, 0.2105, 0.5]], "relaxed_in": "r²SCAN", "starting_structure": "a calculated one from the Alexandria database"}, "values": {"sites": {"La1": {"Vzz_1e21_V_per_m2": -7.08, "asymmetry": 0.64, "isotope": "139La", "quadrupole_coupling_size_MHz": 35.3, "highest_NQR_line_MHz": 7.23}, "La2": {"Vzz_1e21_V_per_m2": 6.71, "asymmetry": 0.88, "isotope": "139La", "quadrupole_coupling_size_MHz": 33.4, "highest_NQR_line_MHz": 6.57}, "Zn1": {"Vzz_1e21_V_per_m2": -4.13, "asymmetry": 0.14, "isotope": "67Zn", "quadrupole_coupling_size_MHz": 12.2, "highest_NQR_line_MHz": 3.64}, "Zn2": {"Vzz_1e21_V_per_m2": 2.42, "asymmetry": 0.45, "isotope": "67Zn", "quadrupole_coupling_size_MHz": 7.14, "highest_NQR_line_MHz": 2.06}, "Zn3": {"Vzz_1e21_V_per_m2": 1.3, "asymmetry": 0.47, "isotope": "67Zn", "quadrupole_coupling_size_MHz": 3.84, "highest_NQR_line_MHz": 1.11}, "Ga": {"Vzz_1e21_V_per_m2": 5.01, "asymmetry": 0.23, "Vzz_axis": "along a", "isotope": "69Ga", "quadrupole_coupling_size_MHz": 20.7, "highest_NQR_line_MHz": 10.5}}}, "ground_state": {"method": "r²SCAN", "program": "dft", "energy_above_hull_meV_per_atom": 87, "magnetic_order": "none"}, "notes_on_the_results": {"notes": ["By Löwdin's projections, Ga's p orbital along the axis of Vzz holds 0.99 electrons, and the two across it 1.03 each on average. These counts move charge from anions to cations, so they compare only between sites with like neighbours, and to about 0.03 electron. In our tests an imbalance of under 0.2 electron followed the gradient poorly.", "At La1, La2, Zn1, Zn2 and Zn3, a coarser mesh of k-points may change the gradient by up to a quarter, or by 0.04 × 10²¹ V/m² where it is small.", "Where the asymmetry is near 1, Vzz's sign and axis say little."]}, "run_times": {"this_property": ["r²SCAN single point with electric field gradients, 2 runs (14 atoms): 14 s (324 k-points) and 23 s (675 k-points) on 16 vCPUs (AMD EPYC).", "r²SCAN single point (14 atoms, 324 k-points): 22 s on 16 vCPUs (AMD EPYC).", "Together these used 16 vCPU-minutes."]}}